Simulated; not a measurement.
{"material": "amorphous Ge₂₇Te₃₁S₂₂Se₂₀", "family": "selector and phase-change alloys", "design": {"base": "Ge", "second": "Te", "second_percent": 31, "third": "S", "third_percent": 22, "fourth": "Se", "fourth_percent": 20}, "nominal_atomic_percent": {"Ge": 27.0, "S": 22.0, "Se": 20.0, "Te": 31.0}, "method": "One cell of this glass, which learned potentials quenched from the melt and DFT then relaxed. One cell's values scatter about the glass's. The melts were cooled under a load, which was chosen to bring six trial glasses near their measured densities. So fast a quench leaves more disorder than a real glass has, and the composition may really crystallise or unmix. VASP then calculated the cells in r²SCAN+rVV10 at one k-point, without spin. A cell counts as relaxed if no force is over 0.15 eV/Å. A learned potential proposes how the ions follow a strain or a field, and directions in which it slides are pinned. That can leave one cell's modulus a fifth too high. The moduli are Voigt's averages, an upper bound. Neighbours are counted within 0.4 Å of the sum of their covalent radii but not across four-membered rings, and their means are over the atoms. The mean bond length averages each kind of bond's median. The formation energy is from the elements' crystals and molecules, whose runs had their own cutoff and k-meshes, with no correction. The electrons' responses are plain r²SCAN's. The spectrum is of independent electrons on a finer mesh, with the empty bands raised by HSE06's shift. Tauc's line is fitted where α is 100,000 to 400,000 per cm. The index is at 1550 nm, from that spectrum alone. The index leaves out the defects' absorption, below the Tauc gap or under 0.25 eV in r²SCAN. A nearly gapless cell's index can be a fifth from the others'.", "check_against_measurements": {"summary": "Against measurements on chalcogenide films and glasses, this method's mean error, and its root-mean-square error in a change, were: density 3% low and 4% (32 cases, and 1 with no value); Young's modulus 14% low and 20% (32 cases); index 7% high and 11% (18 cases); dielectric constant κ 4% high and 24% (8 cases, and 2 with no value); Tauc gap 22% low and 29% (27 cases). Over amorphous materials of all sorts, they were 1% high and 2% for 50 bond lengths, and 1% high and 13% for 53 coordination numbers. Between like materials the Tauc gap did no better than predicting no change. There were too few cases to judge dielectric constant κ. No formation energy or thermal conductivity was compared.", "properties": {"density": {"bar": "met", "least_change_taken_as_resolved": "10%"}, "Young's modulus": {"bar": "missed, with an error in a change of 20%, against a bar of 13% and 44% for predicting no change", "least_change_taken_as_resolved": "22%"}, "refractive index": {"bar": "missed, with an error in a change of 11%, against a bar of 3.5% and 22% for predicting no change", "least_change_taken_as_resolved": "13%"}, "mean bond length": {"bar": "missed, with an error in a change of 2.7% among films, against a bar of 2% and 22% for predicting no change", "least_change_taken_as_resolved": "4%"}, "mean coordination number": {"bar": "missed, with an error in a change of 13% (15% among films), against a bar of 10% and 69% for predicting no change", "least_change_taken_as_resolved": "17%"}}, "failed": {"Tauc gap, between like materials": "an error in a change of 29%, against a bar of 9% and 24% for predicting no change"}}, "atoms_in_the_cell": {"Ge": 27, "S": 22, "Se": 20, "Te": 31}, "density_g_per_cm3": 4.385, "youngs_modulus_gpa": 15.914, "mean_coordination": 2.56, "mean_bond_length_angstrom": 2.445, "formation_energy_ev_per_atom": -0.125, "static_dielectric_constant": 13.33, "refractive_index": 2.977, "tauc_gap_ev": 1.093, "bulk_modulus_gpa": 14.685, "shear_modulus_gpa": 6.031, "electronic_dielectric_constant": 8.412, "hse06_gap_between_levels_at_gamma_ev": 1.156, "failures": [], "structure_from_the_learned_potential": {"cubic_cell_side_angstrom": 14.541, "positions_angstrom": {"Ge": [[6.785, 8.474, 5.681], [9.482, 7.119, 12.73], [6.974, 13.547, 13.737], [12.862, 8.313, 7.387], [12.482, 11.922, 7.396], [10.114, 7.24, 1.702], [1.158, 10.137, 6.465], [14.266, 4.171, 8.965], [4.72, 6.807, 3.515], [10.609, 4.116, 11.116], [9.353, 13.698, 6.78], [9.511, 13.741, 1.78], [13.197, 3.034, 0.775], [11.227, 10.686, 1.902], [3.701, 0.532, 12.988], [2.617, 4.262, 8.454], [12.364, 12.916, 14.145], [3.549, 7.506, 6.832], [2.213, 7.822, 0.897], [12.697, 1.278, 11.708], [5.611, 10.925, 11.336], [5.811, 8.122, 12.374], [8.176, 5.687, 3.998], [14.529, 10.481, 1.016], [2.962, 13.734, 10.445], [11.227, 4.338, 3.19], [11.786, 7.177, 9.925]], "S": [[11.017, 3.589, 1.091], [8.737, 7.437, 5.293], [11.587, 6.552, 3.234], [1.8, 14.057, 12.348], [3.323, 9.743, 6.824], [13.06, 3.543, 4.217], [4.874, 9.984, 13.238], [1.602, 3.736, 10.344], [5.726, 7.161, 7.115], [10.789, 2.296, 12.378], [13.495, 8.588, 9.547], [10.962, 12.613, 3.046], [11.254, 10.982, 14.233], [8.288, 5.989, 1.795], [8.741, 0.888, 3.021], [9.489, 3.967, 4.565], [1.069, 3.688, 6.967], [5.707, 8.793, 3.755], [8.824, 5.052, 12.108], [11.129, 7.149, 14.258], [13.095, 9.774, 2.628], [11.542, 6.539, 7.772]], "Se": [[14.341, 12.87, 0.934], [9.351, 9.381, 2.383], [2.206, 10.056, 1.744], [14.176, 1.738, 13.526], [10.004, 8.426, 10.822], [4.616, 0.88, 10.822], [4.667, 13.21, 14.134], [6.289, 8.94, 10.206], [12.529, 5.484, 11.416], [7.69, 8.158, 13.809], [7.828, 12.278, 1.023], [2.626, 6.634, 8.792], [5.977, 4.899, 4.212], [4.364, 6.221, 12.236], [0.177, 7.984, 6.001], [10.89, 0.148, 0.106], [3.854, 11.604, 9.904], [4.305, 6.695, 1.182], [2.755, 6.508, 4.806], [11.536, 9.976, 6.383]], "Te": [[4.577, 13.626, 5.83], [10.885, 0.965, 5.841], [0.255, 6.652, 2.089], [12.71, 13.201, 11.626], [6.786, 1.683, 1.776], [7.68, 1.542, 13.747], [8.645, 11.842, 5.088], [0.996, 11.99, 4.753], [5.633, 4.065, 13.175], [1.362, 13.845, 8.365], [2.752, 1.299, 6.057], [7.165, 0.319, 7.715], [3.634, 2.707, 14.476], [10.598, 12.797, 8.905], [0.205, 11.327, 8.84], [2.462, 0.172, 2.434], [13.995, 9.393, 13.242], [1.735, 7.856, 12.869], [7.733, 12.454, 11.509], [13.092, 1.685, 9.225], [3.305, 2.479, 3.608], [13.304, 13.674, 5.625], [8.631, 1.128, 9.915], [4.741, 13.261, 3.109], [6.303, 4.543, 9.684], [13.615, 1.57, 2.905], [10.207, 3.177, 8.627], [4.835, 3.108, 7.785], [7.061, 10.644, 7.02], [0.214, 4.92, 14.515], [8.26, 5.152, 7.948]]}}, "structure_relaxed_by_dft": {"cubic_cell_side_angstrom": 14.59, "positions_angstrom": {"Ge": [[6.813, 8.485, 5.711], [9.482, 7.11, 12.744], [7.027, 13.646, 13.664], [12.914, 8.307, 7.361], [12.543, 11.961, 7.375], [10.155, 7.282, 1.652], [1.165, 10.135, 6.413], [14.359, 4.35, 8.994], [4.768, 6.876, 3.474], [10.626, 4.128, 11.138], [9.334, 13.678, 6.803], [9.543, 13.826, 1.791], [13.319, 3.13, 0.808], [11.247, 10.752, 1.91], [3.664, 0.524, 13.055], [2.638, 4.246, 8.44], [12.441, 13.038, 14.235], [3.561, 7.53, 6.776], [2.246, 7.886, 0.914], [12.738, 1.341, 11.807], [5.55, 10.944, 11.387], [5.768, 8.106, 12.412], [8.218, 5.735, 3.979], [14.579, 10.558, 1.088], [2.847, 13.762, 10.548], [11.292, 4.406, 3.207], [11.774, 7.193, 9.898]], "S": [[11.111, 3.623, 1.127], [8.782, 7.492, 5.272], [11.621, 6.634, 3.215], [1.748, 14.041, 12.487], [3.337, 9.767, 6.785], [13.152, 3.699, 4.265], [4.875, 9.987, 13.308], [1.644, 3.851, 10.389], [5.734, 7.153, 7.119], [10.859, 2.379, 12.502], [13.506, 8.591, 9.53], [10.941, 12.652, 3.099], [11.31, 11.107, 14.291], [8.326, 6.026, 1.767], [8.779, 0.98, 2.959], [9.541, 4.025, 4.573], [1.056, 3.645, 7.007], [5.749, 8.857, 3.777], [8.812, 5.053, 12.151], [11.157, 7.149, 14.248], [13.108, 9.82, 2.655], [11.53, 6.571, 7.731]], "Se": [[14.379, 12.949, 1.043], [9.361, 9.416, 2.301], [2.195, 10.1, 1.835], [14.248, 1.785, 13.616], [9.983, 8.415, 10.819], [4.441, 0.943, 10.84], [4.731, 13.245, 14.09], [6.112, 8.927, 10.218], [12.548, 5.533, 11.41], [7.699, 8.215, 13.787], [7.883, 12.391, 0.934], [2.63, 6.632, 8.726], [6.007, 4.962, 4.183], [4.302, 6.216, 12.217], [0.191, 7.956, 5.981], [11.03, 0.244, 0.248], [3.773, 11.657, 9.973], [4.374, 6.794, 1.13], [2.772, 6.576, 4.72], [11.616, 10.01, 6.357]], "Te": [[4.567, 13.377, 6.135], [10.877, 0.902, 5.865], [0.309, 6.698, 2.1], [12.689, 13.314, 11.691], [6.745, 1.596, 1.737], [7.694, 1.587, 13.759], [8.675, 11.808, 5.091], [1.079, 12.075, 4.791], [5.527, 4.026, 13.088], [1.172, 13.888, 8.503], [2.806, 1.053, 6.168], [7.13, 0.23, 7.729], [3.657, 2.667, 0.01], [10.677, 12.818, 8.926], [0.194, 11.29, 8.818], [2.755, 14.462, 2.534], [14.025, 9.487, 13.37], [1.722, 7.942, 12.945], [7.69, 12.451, 11.447], [13.208, 1.824, 9.342], [3.52, 2.209, 3.777], [13.3, 13.741, 5.607], [8.676, 1.152, 9.897], [4.994, 13.121, 3.397], [6.384, 4.556, 9.685], [13.798, 1.752, 2.983], [10.245, 3.109, 8.631], [4.88, 3.079, 7.856], [7.093, 10.651, 7.067], [0.186, 5.047, 14.493], [8.341, 5.163, 7.947]]}}, "run_times": ["melt and quench on a learned NEP in LAMMPS, and an anneal on PET-MAD-S 1.6, 6 runs (100 atoms): 1,038 to 1,244 s each on 4 vCPUs (AMD EPYC).", "r²SCAN+rVV10 relaxation in VASP, 6 runs (100 atoms): 604 to 2,771 s each on 16 vCPUs (AMD EPYC).", "r²SCAN response to a field in VASP, 4 runs (100 atoms): 2,696 to 3,938 s each on 16 vCPUs (AMD EPYC).", "r²SCAN+rVV10 force constants in VASP, 4 runs (100 atoms): 595 to 1,125 s each on 16 vCPUs (AMD EPYC).", "r²SCAN+rVV10 elastic constants in VASP, 6 runs (100 atoms): 1,113 to 2,693 s each on 16 vCPUs (AMD EPYC, Intel Xeon).", "HSE06 levels in VASP, 4 runs (100 atoms): 239 to 265 s each on 16 vCPUs (AMD EPYC).", "r²SCAN optical spectrum in VASP, 4 runs (100 atoms): 771 to 1,300 s each on 16 vCPUs (AMD EPYC)."]}